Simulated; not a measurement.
{"formula": "RhPt2Ga2", "space_group": "P-3m1", "property": "plasma frequency and Fermi velocity", "method": {"name": "r²SCAN", "program": "The DFT code and BoltzTraP2 26.3.1", "known_error": "In our tests on 28 metals, its plasma frequencies missed the measured ones by 13% in the median and were mostly too high, most of all in the magnets Fe and FeSn, at 1.7 and 2.6 times the measured."}, "notes": ["BoltzTraP2 interpolated the bands from 306 irreducible k-points. The sums over the Fermi surface are at 300 K, without spin–orbit coupling. The plasma frequency is Drude's, unscreened. All electrons are taken to have one mean free path λ, which isn't calculated. Correlations that make electrons heavier are left out."], "values": {"plasma_frequency_eV": 5.12, "rms_fermi_velocity_1e5_m_per_s": 8.85, "resistivity_times_mean_free_path_1e-16_ohm_m2": 19.3, "lowest_plasma_frequency_eV": 4.21, "highest_plasma_frequency_eV": 5.52, "resistivity_times_mean_free_path_along_best_axis_1e-16_ohm_m2": 17.4, "resistivity_times_mean_free_path_along_worst_axis_1e-16_ohm_m2": 25.0}, "structure": {"cell": {"a": 4.137, "c": 5.2}, "sites": [["Rh", "1a", 0, 0, 0], ["Pt", "2d", "1/3", "2/3", 0.3308], ["Ga", "2d", "1/3", "2/3", 0.8156]], "relaxed_in": "r²SCAN", "starting_structure": "a calculated one from the Alexandria database"}, "ground_state": {"method": "r²SCAN", "program": "dft", "energy_above_hull_meV_per_atom": 32, "magnetic_order": "none"}, "notes_on_the_results": {"notes": ["The plasma frequency is 5.52 eV in the ab plane and 4.21 along c, with a root mean square of 5.12. On their own k-mesh, these sums have 0.20 states per eV and atom at the Fermi level.", "The resistivity times λ is 17.4 × 10⁻¹⁶ Ω m² in the ab plane and 25.0 along c, with a harmonic mean of 19.3."]}, "run_times": {"this_property": ["r²SCAN single point with band energies, 3 runs (5 atoms, 800 k-points): from 13 s (bands at 101 k-points) to 19 s (bands at 320 k-points) on 4 vCPUs (AMD EPYC), summing to 46 s.", "BoltzTraP2, band interpolation and Boltzmann transport, 2 runs (5 atoms, 4 bands): 11 s (101 irreducible k-points) and 13 s (306 irreducible k-points) on 4 vCPUs (Intel Xeon).", "Together these used 4.7 vCPU-minutes."]}}